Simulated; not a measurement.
{"formula": "HgCdTe2", "space_group": "Pmn2_1", "property": "point defect", "of": {"defect": "F on Te's site", "site": ["Te", "2a", 0, 0.4173, 0.8729]}, "method": {"name": "r²SCAN+rVV10 supercell at one k-point, searched from several starting structures in PBEsol, corrected for its size, and set against HSE06's band edges", "program": "VASP 6.6.1, with our DFT code for the band edges and the permittivity, and pydefect 0.10.1 for the correction"}, "notes": ["Charges from +1 to −1 were calculated, in a supercell of 48 atoms whose images lie 11.0 Å apart. There, at one mean-value k-point, away from Γ, VASP relaxed 14 defect structures with PBEsol, and then, with r²SCAN+rVV10, the best at each charge that the defect held. A relaxation stops, often at its first step in the second functional, once it is predicted to gain under 4 meV more in the first or 8 meV in the second, and that gain is counted. One that runs out of steps may have up to 50 meV left. The size correction (after Kumagai and Oba) uses a static permittivity of 13.5 to 14.5 by axis, from our DFT code's perturbation theory with r²SCAN. That functional gives this crystal a direct gap of only 0.34 eV, so the permittivity is a rough one, from a coarse k-mesh that avoids the points of high symmetry. Of two sites it is on the one that is lowest at a charge of +1, by 0.06 eV in PBEsol. Its other charges were started only there, and on another site its levels may differ.", "F₂ is taken as no richer than at 1000 K and 1 bar, and all else is at 0 K.", "Only the nearest neighbours are listed, so longer bonds may be left out.", "The remaining notes are on the crystal's structure and ground state.", "The ground state's two gaps alone don't show whether spin–orbit coupling has inverted the bands.", "With spin–orbit coupling a gap in r²SCAN+rVV10 is usually too narrow, unless the bands are inverted, so it needn't be nearer the real one than the gap without."], "caution": "Some of these results are doubtful; see the notes after them.", "values": {"host_band_gap_eV": 0.72, "stable_charges": [1, -1], "transition_levels": [{"charges": "+1/-1", "above_valence_band_eV": 0.54, "below_conduction_band_eV": 0.18}], "formation_energy_with_fermi_level_at_valence_band_top_eV": {"+1": 0.9, "-1": 1.99}, "formation_energy_with_fermi_level_in_mid_gap_eV": 1.26, "growth_for_these_energies": {"favours_the_defect": "most", "chemical_potentials_from_elements_at_0_K_eV": {"F": -3.44, "Te": -0.32}, "in_equilibrium_with": ["the phases into which the crystal would decompose, in its place", "elemental Hg", "solid CdTe from the Materials Project", "solid HgTe from the Materials Project", "solid CdF₂ from the Materials Project"]}}, "structure": {"cell": {"a": 4.604, "b": 7.965, "c": 7.568}, "sites": [["Hg", "2a", 0, 0.0829, 0], ["Cd", "2a", 0, 0.4177, 0.4997], ["Te", "2a", 0, 0.0841, 0.3739], ["Te", "2a", 0, 0.4173, 0.8729]], "relaxed_in": "r²SCAN+rVV10", "starting_structure": "a calculated one from the Alexandria database"}, "ground_state": {"method": "r²SCAN+rVV10", "program": "our DFT code", "energy_above_hull_meV_per_atom": 9, "magnetic_order": "none"}, "notes_on_the_results": {"notes": ["Aligned by the mean electrostatic potential, HSE06's valence-band top lies 0.21 eV below r²SCAN+rVV10's, and its conduction-band bottom 0.21 eV above r²SCAN+rVV10's, whose gap is 0.30 eV with the supercell's settings. These values leave out spin–orbit coupling, which narrows the ground state's gap by 0.23 eV. Unless it is said below, a deep level stays put while those edges move, so its depth changes by that edge's shift.", "The level (+1/−1) takes more than one electron at once (negative U), and there the charge 0 lies 0.17 eV higher by a hydrogen-like estimate.", "At a charge of +1, it has 2 Cd at 2.20 Å, where Te had 3 Cd at 2.82 Å and 1 Hg at 2.83 Å (of which 1 Hg is now 4.04 Å away and 1 Cd is now 3.97 Å away), and lies 0.9 Å off the site. At a charge of −1, it has 2 Cd at 2.21 Å and 1 Hg at 2.75 Å, where Te had 3 Cd at 2.82 Å and 1 Hg at 2.83 Å (of which 1 Cd is now 3.79 Å away), and lies 1.2 Å off the site, and one Hg atom has moved 1.9 Å towards the defect's site.", "These energies put the crystal 9 meV per atom above its competing phases of other formulas, which is within the functional's error, so it is taken as level with them, which narrows the chemical potentials' range or fixes them.", "Another form of this crystal is 5 meV per atom lower, so this one may be unstable to a distortion that this supercell can't hold.", "The remaining notes are on the crystal's structure and ground state.", "In r²SCAN+rVV10, a gap as narrow as this crystal's is often half the real one, or less."], "on_the_method": {"known_error": "Twenty donors' levels were 0.15 eV from measured ones on average, but the seven deeper than 0.1 eV were 0.4 off and the worst 1.4; formation energies were 0.5 eV off for Schottky and Frenkel pairs, nearly all in halides, and a like calculation of neutral oxygen vacancies was 0.8 eV off."}}, "run_times": {"this_property": ["Our DFT code, r²SCAN single point, 2 runs (8 atoms): 10 s (45 k-points) and 20 s (144 k-points) on 4 vCPUs.", "Our DFT code, r²SCAN single point with band energies (8 atoms, 90 k-points, bands at 111 k-points): 14 s on 16 vCPUs (AMD EPYC).", "Our DFT code, r²SCAN single point with band energies, 2 runs (8 atoms, 90 k-points, bands at 4 k-points): 15 to 18 s each on 4 vCPUs (AMD EPYC).", "Our DFT code, HSE06 single point (8 atoms, 54 k-points): 1.8 min on 16 vCPUs (AMD EPYC).", "Our DFT code, r²SCAN single point with band energies (8 atoms, 72 k-points, bands at 4 k-points): 15 s on 4 vCPUs (AMD EPYC).", "Our DFT code, r²SCAN DFPT permittivity and Born charges with their ground state (8 atoms, 45 k-points): 3.0 min on 16 vCPUs (AMD EPYC).", "Our DFT code, r²SCAN DFPT Γ-point phonons with their ground state (8 atoms, 45 k-points): 15 min on 16 vCPUs (AMD EPYC).", "pydefect, finite-size charge corrections, 14 runs: 2 to 3 s each on 4 vCPUs, summing to 36 s.", "Its runs, timed or not, include those on the perfect crystal, and any on an element, but not those behind its hull of competing phases."]}}